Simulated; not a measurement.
{"formula": "C8H8Cl2O4S", "space_group": "P-1", "property": "refractive index and optical absorption", "method": {"name": "r²SCAN+rVV10 by independent particles, moved to HSE06's gap, without excitons, local fields, phonons or spin–orbit coupling", "program": "dft", "known_error": "In our tests on three crystals of molecules or rare-gas atoms the refractive index was 6 to 9% too high, partly because their relaxed cells are denser than the measured ones."}, "notes": ["Local fields, which are strong in a molecule or a molecular ion, would lower the index most along its bonds, and can halve the birefringence, though they hardly changed a carbonate's.", "The onsets rest on HSE06's gap, which is too narrow in such crystals, and leave out excitons, which lower a real edge and so take back much of that error, or reverse it. In our two tests, that gap lay 0.3 and 0.4 eV above the measured edge of absorption.", "Coordinates of k are in the reciprocal axes of the conventional cell.", "The remaining notes are on the crystal's structure and ground state.", "In a crystal of molecules, the gap in r²SCAN+rVV10 was typically 35 to 45% narrower than by G₀W₀ in our tests."], "structure": {"cell": {"a": 7.386, "b": 7.548, "c": 9.466, "alpha": 84.02, "beta": 85.15, "gamma": 73.16}, "sites": [["C", "2i", 0.0345, 0.3018, 0.1442], ["C", "2i", 0.0411, 0.1411, 0.2548], ["C", "2i", 0.1053, 0.7931, 0.2268], ["C", "2i", 0.1541, 0.8972, 0.7271], ["C", "2i", 0.1882, 0.9616, 0.2184], ["C", "2i", 0.2778, 0.6716, 0.3077], ["C", "2i", 0.3165, 0.8554, 0.3369], ["C", "2i", 0.4123, 0.8976, 0.8558], ["H", "2i", 0.0679, 0.1838, 0.3565], ["H", "2i", 0.0825, 0.745, 0.1275], ["H", "2i", 0.0991, 0.4441, 0.8997], ["H", "2i", 0.2512, 0.8138, 0.6494], ["H", "2i", 0.2678, 0.9785, 0.1179], ["H", "2i", 0.3941, 0.0472, 0.8517], ["H", "2i", 0.4812, 0.8271, 0.9515], ["H", "2i", 0.4992, 0.842, 0.7621], ["O", "2i", 0.0833, 0.5425, 0.8175], ["O", "2i", 0.1288, 0.286, 0.0305], ["O", "2i", 0.2318, 0.8637, 0.8609], ["O", "2i", 0.3958, 0.8979, 0.4265], ["S", "2i", 0.1056, 0.1412, 0.6559], ["Cl", "2i", 0.2485, 0.5122, 0.4502], ["Cl", "2i", 0.4629, 0.5621, 0.1828]], "relaxed_in": "r²SCAN+rVV10", "starting_structure": "a measured one from the Crystallography Open Database"}, "values": {"refractive_index_at_long_wavelengths": 1.71, "electronic_permittivity": 2.92, "refractive_index_at_589_nm": 1.73, "refractive_index_at_589_nm_by_polarisation": {"at 37° from a": 1.67, "at 36° from b": 1.76, "at 40° from c": 1.77}, "birefringence_at_long_wavelengths": 0.094, "birefringence_at_589_nm": 0.101, "abbe_number": 44, "onset_of_direct_absorption_at_1_per_μm_eV": 4.41, "onset_above_band_gap_eV": 0.07, "onset_of_direct_absorption_at_10_per_μm_eV": 6.3, "direct_absorption_at_589_nm_per_μm": 0, "efficiency_of_an_ideal_solar_cell_0.5_μm_thick_by_direct_absorption_percent": 0.0}, "ground_state": {"method": "r²SCAN+rVV10", "program": "dft", "energy_above_hull_meV_per_atom": 295, "magnetic_order": "none"}, "notes_on_the_results": {"notes": ["Every transition is moved up by 1.07 eV, which makes the least direct gap 4.36 eV, as in HSE06. The band gap in HSE06 is 4.33 eV, and without phonons nothing is absorbed between the two.", "The transition across r²SCAN+rVV10's least direct gap, at a point near k = (−0.06, 0.14, 0.3), is forbidden or nearly so: its Kane energy 2|p|²/m is under 0.01 eV. No transition at that point up to 3.0 eV higher has a mean Kane energy of 1 eV.", "Some polarisation reaches 1 per μm at 4.38 eV, and each has done so by 5.11 eV. But they don't all reach it at once until 5.74 eV.", "Up to 11 eV, the mean ε₂, smoothed by 0.1 eV, has 5 peaks, of which the lowest in energy and the most prominent are 0.37 at 4.5 eV, 2.8 at 8.3 eV, 3.0 at 8.8 eV and 3.1 at 9.7 eV.", "The remaining notes are on the crystal's structure and ground state.", "Its volume ends 9% smaller than in the measured structure from which it began. The calculation leaves out thermal and zero-point expansion."]}, "run_times": {"this_property": ["HSE06 single point with band energies (46 atoms, 12 k-points, bands at 8 k-points): 57 s on 16 vCPUs (Intel Xeon).", "r²SCAN+rVV10 single point with independent-particle optics (46 atoms, 48 k-points, 202 bands, k·p interpolation between the k-points): 53 s on 16 vCPUs (Intel Xeon).", "r²SCAN+rVV10 single point with independent-particle optics (46 atoms, 48 k-points, 1 k-point for the optics, 67 empty bands): 39 s on 16 vCPUs (Intel Xeon).", "Together these used 40 vCPU-minutes."]}}